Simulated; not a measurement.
{"formula": "AuN2Te", "space_group": "P-1", "property": "lattice thermal conductivity", "of": {"temperature_K": 300}, "method": {"name": "harmonic phonons by finite displacements in r²SCAN+rVV10", "program": "Our DFT code for the forces and phonopy 4.13 for the interpolation, with our own scripts for the force constants and sums", "known_error": "In our tests of r²SCAN, 11 of 136 crystals with a measured structure had an imaginary mode, and in 7 crystals whose lowest mode was at 20i to 73i cm⁻¹, VASP's lay within 9 cm⁻¹ of it."}, "notes": ["Wavevectors q are in the reciprocal axes of the conventional cell.", "The values leave out spin–orbit coupling.", "The remaining notes are on the crystal's structure and ground state.", "Without spin–orbit coupling, a narrow gap in r²SCAN+rVV10 of a compound of Sb, Te, Hg or Tl can be too wide as well as too narrow.", "With spin–orbit coupling a gap in r²SCAN+rVV10 is usually too narrow, so it needn't be nearer the real one than the gap without."], "caution": "Some of these results are doubtful; see the notes after them.", "values": {"conductivity_W_per_m_K": null}, "structure": {"cell": {"a": 3.938, "b": 6.424, "c": 8.273, "alpha": 80.98, "beta": 91.47, "gamma": 93.13}, "sites": [["Au", "1a", 0, 0, 0], ["Au", "1e", 0.5, 0.5, 0], ["N", "2i", -0.1069, 0.3185, 0.399], ["N", "2i", 0.0883, 0.2103, 0.38], ["Te", "2i", 0.4918, 0.7968, 0.1756]], "relaxed_in": "r²SCAN+rVV10", "starting_structure": "a calculated one from the Alexandria database"}, "ground_state": {"method": "r²SCAN+rVV10", "program": "our DFT code", "energy_above_hull_meV_per_atom": 64, "magnetic_order": "none"}, "notes_on_the_results": {"notes": ["No conductivity was calculated, since the Boltzmann equation needs every phonon to be real.", "There are imaginary modes at 4 of the 8 wavevectors that were calculated. The lowest calculated mode is 39i cm⁻¹ at q = (1/2, 0, 1/2). It has 97% of its kinetic energy on N. N moves furthest. So the crystal would distort at 0 K, unless zero-point motion prevents it. Heat can make such a structure stable, which harmonic phonons can't show.", "The remaining notes are on the crystal's structure and ground state.", "The crystal's relaxation moved far from the starting structure."]}, "run_times": {"this_property": ["Our DFT code, r²SCAN+rVV10 single point, 124 runs: from 5 s (8 atoms, 128 k-points) to 21 s (16 atoms, 64 k-points) on 16 vCPUs (AMD EPYC), summing to 28 min.", "Our DFT code, r²SCAN DFPT permittivity and Born charges with their ground state (8 atoms, 84 k-points, further k-points of its own for the field's response): 48 s on 16 vCPUs (AMD EPYC).", "phonopy, phonon spectrum and thermal properties from given force constants (8 atoms): 3 s on 4 vCPUs (AMD EPYC).", "phonopy, phonon density of states from given force constants (8 atoms): 2 s on 4 vCPUs (AMD EPYC).", "Together these used 7.6 vCPU-hours."]}}